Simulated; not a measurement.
{"material": "amorphous As₃₉Si₂₉Te₃₂", "family": "infrared chalcogenide glasses", "design": {"base": "Te", "second": "Si", "second_percent": 29, "third": "As", "third_percent": 39, "fourth": null, "fourth_percent": 0}, "nominal_atomic_percent": {"As": 39.0, "Si": 29.0, "Te": 32.0}, "method": "One cell of this glass, which learned potentials quenched from the melt and DFT then relaxed. One cell's values scatter about the glass's. The melts were cooled under a load, which was chosen to bring six trial glasses near their measured densities. So fast a quench leaves more disorder than a real glass has, and the composition may really crystallise or unmix. VASP then calculated the cells in r²SCAN+rVV10 at one k-point, without spin. A cell counts as relaxed if no force is over 0.15 eV/Å. A learned potential proposes how the ions follow a strain or a field, and directions in which it slides are pinned. That can leave one cell's modulus a fifth too high. The moduli are Voigt's averages, an upper bound. Neighbours are counted within 0.4 Å of the sum of their covalent radii but not across four-membered rings, and their means are over the atoms. The mean bond length averages each kind of bond's median. The formation energy is from the elements' crystals and molecules, whose runs had their own cutoff and k-meshes, with no correction. The electrons' responses are plain r²SCAN's. The spectrum is of independent electrons on a finer mesh, with the empty bands raised by HSE06's shift. Tauc's line is fitted where α is 100,000 to 400,000 per cm. The index is at 1550 nm, from that spectrum alone. The index leaves out the defects' absorption, below the Tauc gap or under 0.25 eV in r²SCAN. A nearly gapless cell's index can be a fifth from the others'.", "check_against_measurements": {"summary": "Against measurements on chalcogenide films and glasses, this method's mean error, and its root-mean-square error in a change, were: density 3% low and 4% (32 cases, and 1 with no value); Young's modulus 14% low and 20% (32 cases); index 7% high and 11% (18 cases); dielectric constant κ 4% high and 24% (8 cases, and 2 with no value); Tauc gap 22% low and 29% (27 cases). Over amorphous materials of all sorts, they were 1% high and 2% for 50 bond lengths, and 1% high and 13% for 53 coordination numbers. Between like materials the Tauc gap did no better than predicting no change. There were too few cases to judge dielectric constant κ. No formation energy or thermal conductivity was compared.", "properties": {"density": {"bar": "met", "least_change_taken_as_resolved": "10%"}, "Young's modulus": {"bar": "missed, with an error in a change of 20%, against a bar of 13% and 44% for predicting no change", "least_change_taken_as_resolved": "22%"}, "refractive index": {"bar": "missed, with an error in a change of 11%, against a bar of 3.5% and 22% for predicting no change", "least_change_taken_as_resolved": "13%"}, "mean bond length": {"bar": "missed, with an error in a change of 2.7% among films, against a bar of 2% and 22% for predicting no change", "least_change_taken_as_resolved": "4%"}, "mean coordination number": {"bar": "missed, with an error in a change of 13% (15% among films), against a bar of 10% and 69% for predicting no change", "least_change_taken_as_resolved": "17%"}}, "failed": {"Tauc gap, between like materials": "an error in a change of 29%, against a bar of 9% and 24% for predicting no change"}}, "atoms_in_the_cell": {"As": 40, "Si": 30, "Te": 33}, "density_g_per_cm3": 4.452, "youngs_modulus_gpa": 31.543, "mean_coordination": 3.01, "mean_bond_length_angstrom": 2.497, "formation_energy_ev_per_atom": 0.054, "static_dielectric_constant": 13.544, "refractive_index": 3.557, "tauc_gap_ev": 0.984, "bulk_modulus_gpa": 20.054, "shear_modulus_gpa": 12.741, "electronic_dielectric_constant": 11.027, "hse06_gap_between_levels_at_gamma_ev": 0.973, "failures": [], "structure_from_the_learned_potential": {"cubic_cell_side_angstrom": 14.338, "positions_angstrom": {"As": [[0.551, 3.871, 2.829], [7.597, 11.95, 3.473], [11.601, 8.945, 6.748], [2.773, 11.415, 6.674], [6.716, 1.017, 12.173], [1.201, 7.972, 6.594], [14.31, 2.745, 8.493], [3.877, 4.931, 12.118], [11.648, 6.459, 7.016], [10.062, 11.105, 0.834], [10.418, 13.494, 0.197], [6.339, 4.915, 12.366], [13.86, 13.009, 0.369], [8.76, 7.655, 7.965], [0.866, 4.315, 6.76], [5.66, 12.577, 7.123], [13.032, 9.453, 0.673], [0.196, 14.205, 10.993], [6.874, 12.792, 14.012], [3.048, 2.312, 4.898], [3.362, 12.179, 10.129], [1.667, 11.92, 1.261], [9.072, 13.819, 10.805], [5.205, 8.871, 8.585], [8.278, 0.253, 0.583], [2.834, 9.337, 5.339], [12.477, 13.043, 11.694], [12.389, 9.479, 12.599], [6.751, 2.53, 9.008], [13.554, 0.031, 2.427], [10.075, 0.367, 4.101], [0.623, 2.602, 4.985], [11.714, 3.599, 4.972], [6.378, 2.854, 1.311], [8.784, 10.964, 8.494], [10.32, 10.816, 12.717], [5.152, 12.014, 3.844], [3.562, 11.094, 12.368], [3.133, 1.24, 10.845], [6.26, 1.42, 3.425]], "Si": [[1.006, 9.874, 0.242], [11.256, 0.375, 2.048], [8.469, 0.864, 8.881], [13.245, 5.217, 5.801], [3.476, 2.648, 12.718], [2.872, 12.881, 13.777], [7.559, 12.008, 10.234], [3.338, 10.29, 8.703], [10.3, 5.516, 5.286], [13.084, 7.107, 0.327], [12.248, 6.13, 2.299], [2.314, 2.728, 9.166], [8.958, 9.047, 11.973], [5.22, 1.602, 13.922], [10.603, 3.975, 9.566], [5.402, 0.91, 10.178], [4.805, 13.797, 0.409], [13.13, 12.726, 4.141], [1.016, 14.249, 13.254], [4.786, 14.053, 2.713], [12.464, 3.87, 2.744], [7.694, 11.172, 1.218], [7.286, 3.093, 11.261], [6.691, 10.381, 7.454], [8.035, 14.243, 2.908], [8.943, 5.455, 8.612], [4.698, 8.238, 6.344], [5.536, 12.974, 9.481], [13.847, 9.584, 6.209], [9.575, 8.988, 9.655]], "Te": [[13.092, 4.591, 10.003], [11.139, 12.786, 9.442], [1.276, 2.368, 13.946], [5.522, 6.232, 3.352], [3.283, 5.018, 9.53], [11.774, 6.845, 12.51], [2.494, 8.039, 1.139], [10.65, 1.905, 8.116], [1.444, 8.656, 9.163], [14.192, 10.439, 3.858], [6.795, 9.101, 5.234], [0.094, 6.375, 3.781], [4.389, 5.763, 5.902], [10.108, 7.054, 3.243], [8.169, 4.615, 6.303], [6.73, 10.174, 11.782], [3.255, 1.228, 7.328], [12.117, 9.078, 9.36], [4.28, 4.381, 1.74], [7.88, 13.974, 6.734], [8.882, 7.452, 13.939], [6.755, 8.826, 0.96], [9.721, 3.504, 11.887], [1.068, 10.27, 12.094], [0.949, 6.116, 14.045], [2.473, 0.174, 3.518], [0.201, 11.595, 7.72], [10.709, 12.156, 4.435], [11.075, 2.698, 1.048], [7.126, 6.304, 10.187], [12.5, 1.287, 11.824], [4.352, 10.505, 1.86], [13.98, 13.909, 6.209]]}}, "structure_relaxed_by_dft": {"cubic_cell_side_angstrom": 14.427, "positions_angstrom": {"As": [[0.585, 3.878, 2.846], [7.586, 12.004, 3.53], [11.667, 8.935, 6.724], [2.845, 11.43, 6.718], [6.737, 0.967, 12.232], [1.213, 8.005, 6.663], [14.383, 2.787, 8.547], [3.926, 4.936, 12.204], [11.75, 6.478, 7.067], [10.1, 11.17, 0.894], [10.464, 13.555, 0.24], [6.411, 4.916, 12.464], [13.948, 13.127, 0.37], [8.85, 7.681, 7.975], [0.883, 4.384, 6.833], [5.65, 12.675, 7.158], [13.085, 9.504, 0.632], [0.217, 14.263, 11.088], [6.902, 12.857, 14.13], [3.154, 2.352, 5.003], [3.368, 12.252, 10.168], [1.666, 12.044, 1.287], [9.076, 13.918, 10.862], [5.287, 8.908, 8.625], [8.323, 0.233, 0.601], [2.839, 9.331, 5.399], [12.513, 13.241, 11.885], [12.434, 9.643, 12.658], [6.781, 2.54, 9.09], [13.605, 0.02, 2.463], [10.095, 0.311, 4.159], [0.722, 2.664, 5.058], [11.852, 3.61, 4.993], [6.427, 2.843, 1.269], [8.795, 11.043, 8.478], [10.34, 10.959, 12.835], [5.138, 12.084, 3.884], [3.574, 11.212, 12.425], [3.141, 1.219, 10.922], [6.304, 1.443, 3.4]], "Si": [[0.991, 9.992, 0.254], [11.292, 0.339, 2.107], [8.498, 0.867, 8.936], [13.357, 5.269, 5.818], [3.507, 2.645, 12.777], [2.908, 12.991, 13.897], [7.593, 12.096, 10.23], [3.402, 10.317, 8.754], [10.41, 5.51, 5.332], [13.188, 7.143, 0.292], [12.337, 6.171, 2.29], [2.318, 2.717, 9.239], [9.017, 9.165, 12.019], [5.238, 1.592, 13.984], [10.656, 3.961, 9.616], [5.415, 0.906, 10.246], [4.848, 13.883, 0.434], [13.151, 12.755, 4.14], [1.051, 14.353, 13.348], [4.814, 14.138, 2.738], [12.561, 3.901, 2.757], [7.724, 11.233, 1.255], [7.323, 3.062, 11.365], [6.7, 10.478, 7.478], [8.051, 14.282, 2.924], [9.001, 5.484, 8.678], [4.731, 8.249, 6.385], [5.551, 13.066, 9.519], [13.941, 9.635, 6.231], [9.585, 9.08, 9.667]], "Te": [[13.154, 4.637, 10.041], [11.164, 12.777, 9.669], [1.299, 2.368, 14.034], [5.572, 6.202, 3.344], [3.461, 4.949, 9.585], [11.938, 6.993, 12.511], [2.514, 8.193, 1.21], [10.728, 1.855, 8.201], [1.473, 8.706, 9.234], [14.327, 10.513, 3.885], [6.79, 9.189, 5.253], [0.133, 6.369, 3.776], [4.364, 5.776, 5.878], [10.232, 7.087, 3.304], [8.26, 4.63, 6.338], [6.759, 10.24, 11.755], [3.18, 1.16, 7.394], [12.127, 9.34, 9.292], [4.31, 4.385, 1.741], [7.856, 14.149, 6.759], [8.971, 7.574, 14.017], [6.805, 8.878, 0.897], [9.788, 3.461, 11.946], [1.073, 10.435, 12.191], [1.02, 6.208, 14.186], [2.514, 0.291, 3.547], [0.251, 11.613, 7.773], [10.719, 12.174, 4.43], [11.091, 2.695, 1.14], [7.199, 6.329, 10.286], [12.684, 1.392, 11.823], [4.373, 10.625, 1.827], [13.991, 13.88, 6.272]]}}, "run_times": ["melt and quench on a learned NEP in LAMMPS, and an anneal on PET-MAD-S 1.6, 6 runs (97 to 103 atoms): 677 to 1,319 s each on 4 vCPUs (AMD EPYC, Intel Xeon).", "r²SCAN+rVV10 relaxation in VASP, 6 runs (97 to 103 atoms): 305 to 1,207 s each on 16 vCPUs (AMD EPYC, Intel Xeon).", "r²SCAN response to a field in VASP, 4 runs (97 to 103 atoms): 1,590 to 3,509 s each on 16 vCPUs (AMD EPYC, Intel Xeon).", "r²SCAN+rVV10 force constants in VASP, 4 runs (97 to 103 atoms): 639 to 977 s each on 16 vCPUs (AMD EPYC).", "r²SCAN+rVV10 elastic constants in VASP, 6 runs (97 to 103 atoms): 695 to 2,037 s each on 16 vCPUs (AMD EPYC).", "HSE06 levels in VASP, 4 runs (97 to 103 atoms): 140 to 299 s each on 16 vCPUs (AMD EPYC).", "r²SCAN optical spectrum in VASP, 4 runs (97 to 103 atoms): 377 to 883 s each on 16 vCPUs (AMD EPYC, Intel Xeon)."]}